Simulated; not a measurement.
{"formula": "C15H17CuN5O", "space_group": "P2_1", "property": "orbital make-up of the electronic states", "method": {"name": "r²SCAN+rVV10, with Löwdin's projections of the states", "program": "our DFT code", "known_error": "In our tests on 61 crystals, our DFT code and VASP agreed within 0.05 eV on a centre and 1 point on a share nine times in ten, but another choice of orbitals often changes a share by 10 to 60% of itself, and typically moves a centre by 0.1 eV, or by 0.3 for an early metal's d and 0.7 for a metal's p."}, "notes": ["Our DFT code projects the states on free atoms' orbitals, made orthogonal by Löwdin's method, and our own script averages over energy, so counts and shares are approximate.", "A shell's centre is the mean energy of the middle 80% of its filled states, over all its element's atoms, and its marks are the means around their 10% and 90% points. Its count includes its share of the bonds, so a formally empty shell has one too.", "Energies are from the valence-band top, and states are counted down to −12 eV. A shell may have gaps between its marks, so its centre is a mean and needn't be a level. Weight in a distant band can pull a mark far out, and the centre too.", "The shares of the highest filled and the lowest empty state are means over any states that are degenerate with them. Those within 0.3 eV can differ, since a flatter band nearby can outweigh that state.", "The rest of the states lies in shells that aren't named, such as most elements' outer s, or in no orbital, as between the atoms. Most metals' empty p shells aren't projected on, so their neighbours' counts and shares take in part of that weight.", "The remaining notes are on the crystal's structure and ground state.", "r²SCAN makes azides too stable beside N₂. So an azide can seem stable though the real one would release energy by giving off N₂.", "r²SCAN binds monovalent Cu in oxides too weakly against divalent Cu and the metal, by about 0.1 eV for each Cu atom in our test against measurement. So it makes Cu₂O unstable against CuO and Cu, though the real one is stable.", "Without a U, the gap in r²SCAN+rVV10 of a compound with moments on an open d shell can be several times too narrow.", "r²SCAN+rVV10 can choose the wrong magnetic order, or give one to a crystal that really has none."], "caution": "Some of these results are doubtful; see the notes after them.", "values": {"filled_shells": {"Cu 3d": {"electrons_per_atom": 9.3, "centre_eV": -2.51, "lower_mark_eV": -4.9, "upper_mark_eV": -1.1}, "C 2p": {"electrons_per_atom": 2.8, "centre_eV": -5.9, "lower_mark_eV": -9.9, "upper_mark_eV": -2.4}, "O 2p": {"electrons_per_atom": 4.7, "centre_eV": -4.43, "lower_mark_eV": -8.3, "upper_mark_eV": -1.1}, "N 2p": {"electrons_per_atom": 3.3, "centre_eV": -5.1, "lower_mark_eV": -8.3, "upper_mark_eV": -0.8}, "H 1s": {"electrons_per_atom": 0.7, "centre_eV": -6.33, "lower_mark_eV": -10.3, "upper_mark_eV": -3.8}}, "shares_within_0.3_eV_of_the_valence_band_top_percent": {"N 2p": 44, "Cu 3d": 27, "O 2p": 11, "C 2p": 6, "H 1s": 5, "the rest": 7}, "shares_within_0.3_eV_of_the_conduction_band_bottom_percent": {"Cu 3d": 45, "N 2p": 27, "C 2p": 9, "O 2p": 7, "H 1s": 4, "the rest": 7}, "shares_of_the_highest_filled_state_percent": {"N 2p": 43, "Cu 3d": 27, "O 2p": 11, "C 2p": 6, "H 1s": 5, "the rest": 7}, "shares_of_the_lowest_empty_state_percent": {"Cu 3d": 38, "N 2p": 25, "C 2p": 20, "O 2p": 7, "H 1s": 4, "the rest": 7}, "other_spins_edge_below_the_valence_band_top_eV": 0.47, "other_spins_edge_above_the_conduction_band_bottom_eV": 0.38, "top_and_bottom_have_opposite_spins": true}, "structure": {"cell": {"a": 7.95, "b": 6.79, "c": 13.326, "beta": 104.56}, "sites": [["Cu", "2a", 0.0817, -0.0028, 0.3428], ["C", "2a", 0.0472, 0.3439, 0.2204], ["C", "2a", 0.1515, 0.3981, 0.3286], ["C", "2a", 0.148, 0.9731, 0.0404], ["C", "2a", 0.2004, 0.6342, 0.8226], ["C", "2a", 0.2344, 0.299, 0.7555], ["C", "2a", 0.2238, 0.8149, 0.0991], ["C", "2a", 0.2543, 0.127, 0.0221], ["C", "2a", 0.3053, 0.4659, 0.8167], ["C", "2a", 0.3164, 0.2604, 0.4906], ["C", "2a", 0.3464, 0.1351, 0.7516], ["C", "2a", 0.4005, 0.1832, 0.3342], ["C", "2a", 0.4046, 0.8073, 0.1423], ["C", "2a", 0.4311, 0.1258, 0.066], ["C", "2a", 0.4874, 0.4686, 0.8703], ["C", "2a", 0.4814, 0.6407, 0.2004], ["O", "2a", 0.0752, 0.2815, 0.7032], ["N", "2a", 0.0406, 0.6588, 0.7715], ["N", "2a", 0.1124, 0.6345, 0.5584], ["N", "2a", 0.1673, 0.7345, 0.5036], ["N", "2a", 0.2315, 0.8332, 0.4494], ["N", "2a", 0.2527, 0.2258, 0.3786], ["H", "2a", 0.0451, 0.9616, 0.8108], ["H", "2a", 0.0086, 0.9793, 0.009], ["H", "2a", 0.0624, 0.4379, 0.3755], ["H", "2a", 0.1317, 0.3231, 0.1676], ["H", "2a", 0.1449, 0.6937, 0.1147], ["H", "2a", 0.2068, 0.2768, 0.5251], ["H", "2a", 0.198, 0.2498, 0.9729], ["H", "2a", 0.2606, 0.7554, 0.8726], ["H", "2a", 0.2368, 0.5247, 0.328], ["H", "2a", 0.2877, 0.0091, 0.7057], ["H", "2a", 0.3564, 0.1699, 0.2503], ["H", "2a", 0.3962, 0.1363, 0.5257], ["H", "2a", 0.3956, 0.3943, 0.5037], ["H", "2a", 0.3985, 0.5162, 0.2057], ["H", "2a", 0.4595, 0.044, 0.3653], ["H", "2a", 0.4986, 0.3, 0.3545], ["H", "2a", 0.4942, 0.7501, 0.9496]], "relaxed_in": "r²SCAN+rVV10", "starting_structure": "a measured one from the Crystallography Open Database"}, "ground_state": {"method": "r²SCAN+rVV10", "program": "our DFT code", "energy_above_hull_meV_per_atom": 235, "magnetic_order": "ferromagnetic", "kind_of_order_is_decided_in_this_method": false}, "notes_on_the_results": {"notes": ["What a shell has below the lowest energy that is counted, as in the 2s bands of N, O and F, is left out, so its count can be short. That limit may run through a band here, so the marks and centres of H 1s may depend on it.", "The remaining notes are on the crystal's structure and ground state.", "Its volume ends 7% smaller than in the measured structure from which it began. The calculation leaves out thermal and zero-point expansion.", "The magnetic order is undecided, since the lowest states are too close to rank with confidence."]}, "run_times": {"this_property": ["Our DFT code, r²SCAN+rVV10 single point with density of states (78 atoms, 48 k-points, 320-point k-mesh for the density of states, spin-polarised): 17 min on 16 vCPUs (AMD EPYC)."]}}